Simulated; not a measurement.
{"formula": "Ag7TaS6", "space_group": "Pc", "property": "point defect", "of": {"defect": "interstitial Ag"}, "method": {"name": "r²SCAN supercell at one k-point, searched from several starting structures in PBEsol, corrected for its size, and set against HSE06's band edges", "program": "VASP 6.6.1, with our DFT code for the band edges and the permittivity, and pydefect 0.10.1 for the correction"}, "notes": ["Charges from +3 to −1 were calculated, in a supercell of 56 atoms whose images lie 10.6 Å apart. There, at one mean-value k-point, away from Γ, VASP relaxed nine defect structures with PBEsol, and then, with r²SCAN, the best at each charge that the defect held. A relaxation stops, often at its first step in the second functional, once it is predicted to gain under 4 meV more in the first or 8 meV in the second, and that gain is counted. One that runs out of steps may have up to 50 meV left. The size correction (after Kumagai and Oba) uses a static permittivity taken as 12.2 to 17.5 by axis. In our DFT code's perturbation theory with r²SCAN a polar vibration is too near zero in frequency to fix the permittivity, and that vibration is taken as real and very soft.", "Only its likeliest places were calculated, so a lower one may have been missed. Only the nearest neighbours are listed, so longer bonds may be left out.", "The remaining notes are on the crystal's structure and ground state.", "r²SCAN puts Cu's and Ag's filled d levels too high, so such a compound's gap is typically 0.6 to 1.1 eV too narrow, and can close."], "caution": "Some of these results are doubtful; see the notes after them.", "values": {"stable_charges": null, "transition_levels": null, "formation_energy_with_fermi_level_at_valence_band_top_eV": null, "formation_energy_with_fermi_level_in_mid_gap_eV": null}, "structure": {"cell": {"a": 7.75, "b": 7.264, "c": 13.249, "beta": 126.58}, "sites": [["Ag", "2a", 0, 0.0147, 0], ["Ag", "2a", 0.0302, 0.4277, 0.9606], ["Ag", "2a", 0.2802, 0.4695, 0.7588], ["Ag", "2a", 0.4436, 0.1406, 0.9361], ["Ag", "2a", 0.6183, 0.2134, 0.7972], ["Ag", "2a", 0.8293, 0.344, 0.5662], ["Ag", "2a", 0.9599, 0.0347, 0.1987], ["Ta", "2a", 0.5727, 0.2479, 0.2615], ["S", "2a", 0.4624, 0.2341, 0.3892], ["S", "2a", 0.4212, 0.0115, 0.1198], ["S", "2a", 0.443, 0.4931, 0.6381], ["S", "2a", 0.8188, 0.273, 0.0325], ["S", "2a", 0.9391, 0.2471, 0.3629], ["S", "2a", 1.0669, 0.2691, 0.7964]], "relaxed_in": "r²SCAN", "starting_structure": "a measured one from the Crystallography Open Database"}, "ground_state": {"method": "r²SCAN", "program": "our DFT code", "energy_above_hull_meV_per_atom": 8, "magnetic_order": "none"}, "notes_on_the_results": {"notes": ["The band edges are HSE06's, by our DFT code, 1.7 eV apart. Aligned by the mean electrostatic potential, HSE06's valence-band top lies 0.45 eV below r²SCAN's, and its conduction-band bottom 0.15 eV above r²SCAN's, whose gap is 1.09 eV with the supercell's settings. These values leave out spin–orbit coupling, which hardly changes the ground state's gap. Unless it is said below, a deep level stays put while those edges move, so its depth changes by that edge's shift.", "The defect's levels aren't settled, since at a charge of +3 the whole cell rearranged. Started from the same rearrangement, the perfect supercell gains nothing that matters in PBEsol, so the rearrangement is the defect's own, and reaches too far for this cell.", "The study goes on without counting those runs of the defect, so none of the numbers below is settled. That leaves no calculated state at a charge of +3, though one there may be stable. It may lie far lower, so any formation energy below may be far too high, and any charge beyond those that were calculated is a guess. As the Fermi level rises through the gap, the defect's charge goes from +1 to 0. (+1/0) is shallow: no deeper state of its electron was found, and a hydrogen-like model with a calculated band mass of 0.3 free-electron masses binds it by roughly 0.021 eV.", "At a charge of +1, it has 3 S at 2.51 to 2.71 Å and 4 Ag at 2.84 to 2.92 Å, and 2 Ag atoms have moved 0.9 to 1.1 Å away from it.", "Formation energy, not settled: 0.25 eV with the Fermi level in mid-gap (−0.59 eV at the valence-band top and 1.08 eV at the conduction-band bottom), under the conditions of growth that favour the defect most, with a chemical potential, counted from the element at 0 K, of 0.00 eV for Ag, in equilibrium with elemental Ag. Under the conditions that favour it least, it costs 0.17 eV more. Where the energy is below zero, the defect would form until it had moved the Fermi level. These energies put the crystal 8 meV per atom above its competing phases of other formulas, which is within the functional's error, so it is taken as level with them, which narrows the chemical potentials' range or fixes them.", "At a charge of +3 at least one starting structure didn't settle, or rearranged the whole cell, and is left out. Where Ag has a partly filled d or f shell, its levels are less sure, since r²SCAN misplaces such a shell.", "The remaining notes are on the crystal's structure and ground state.", "The crystal's relaxation moved far from the starting structure.", "Learned potentials relaxed some other structures of this formula and put them higher, and DFT didn't calculate them, so one may still be lower."], "on_the_method": {"known_error": "This sort of defect wasn't checked systematically, but donors' levels deeper than 0.1 eV were 0.4 eV from measured ones on average, and anion vacancies' 0.6 eV; formation energies were 0.5 eV off for Schottky and Frenkel pairs, nearly all in halides, and a like calculation of neutral oxygen vacancies was 0.8 eV off."}}, "run_times": {"this_property": ["Our DFT code, r²SCAN single point (28 atoms, 18 k-points): 32 s on 4 vCPUs (AMD EPYC).", "Our DFT code, HSE06 single point with band energies (28 atoms, 24 k-points, bands at 3 k-points): 7.0 min on 32 vCPUs (AMD EPYC).", "Our DFT code, r²SCAN single point with band energies (28 atoms, 32 k-points, bands at 4 k-points): 16 s on 16 vCPUs (AMD EPYC).", "Our DFT code, r²SCAN DFPT Γ-point phonons, permittivity and Born charges with their ground state (28 atoms, 36 k-points, further k-points of its own for the field's response): 8.7 min on 16 vCPUs (AMD EPYC).", "Our DFT code, r²SCAN DFPT Γ-point phonons with their ground state (28 atoms, 150 k-points): 22 min on 16 vCPUs (AMD EPYC).", "pydefect, finite-size charge corrections, 9 runs: 2 to 4 s each on 4 vCPUs (AMD EPYC), summing to 30 s.", "Its runs, timed or not, include those on the perfect crystal, and any on an element, but not those behind its hull of competing phases."]}}